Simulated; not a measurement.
{"formula": "Ce2YNi2Si2", "space_group": "R-3m", "property": "plasma frequency and Fermi velocity", "method": {"name": "r²SCAN", "program": "The DFT code and BoltzTraP2 26.3.1", "known_error": "In our tests on 28 metals, its plasma frequencies missed the measured ones by 13% in the median and were mostly too high, most of all in the magnets Fe and FeSn, at 1.7 and 2.6 times the measured."}, "notes": ["BoltzTraP2 interpolated the bands from 1456 irreducible k-points. The sums over the Fermi surface are at 300 K, without spin–orbit coupling. The plasma frequency is Drude's, unscreened. All electrons are taken to have one mean free path λ, which isn't calculated. Correlations that make electrons heavier are left out.", "These are the figures of the magnetic order that is given, and can change much with that order.", "Where Ce's 4f states lie at the Fermi level, their correlation can make the real velocity and plasma frequency far lower.", "The remaining notes are on the crystal's structure and ground state.", "r²SCAN leaves the 4f electron of trivalent Ce at the Fermi level, which can make an insulator a metal. A partly filled 4f shell has several states in r²SCAN, and a calculation can end in one that is up to 0.1 eV per atom above the lowest."], "caution": "The crystal's structure or ground state is in some doubt; see the notes after the results.", "structure": {"cell": {"a": 4.098, "c": 26.926}, "sites": [["Ce", "6c", 0, 0, 0.1366], ["Y", "3a", 0, 0, 0], ["Ni", "6c", 0, 0, 0.406], ["Si", "6c", 0, 0, 0.2626]], "relaxed_in": "r²SCAN", "starting_structure": "a calculated one from the Alexandria database"}, "values": {"plasma_frequency_eV": 2.03, "rms_fermi_velocity_1e5_m_per_s": 2.12, "resistivity_times_mean_free_path_1e-16_ohm_m2": 29.6, "lowest_plasma_frequency_eV": 1.92, "highest_plasma_frequency_eV": 2.08, "resistivity_times_mean_free_path_along_best_axis_1e-16_ohm_m2": 28.5, "resistivity_times_mean_free_path_along_worst_axis_1e-16_ohm_m2": 32.0, "spin_polarisation_of_current_percent": 11}, "ground_state": {"method": "r²SCAN", "program": "dft", "energy_above_hull_meV_per_atom": 29, "magnetic_order": "ferromagnetic"}, "notes_on_the_results": {"notes": ["The plasma frequency is 2.08 eV in the ab plane and 1.92 along c, with a root mean square of 2.03.", "The resistivity times λ is 28.5 × 10⁻¹⁶ Ω m² in the ab plane and 32.0 along c, with a harmonic mean of 29.6.", "The mean plasma frequency is 1.51 eV for the majority spin and 1.36 eV for the minority spin, which add in squares. In these sums the two spins have 0.50 and 0.15 states per eV and atom, with root-mean-square velocities of 1.80 and 2.95 × 10⁵ m/s. With one relaxation time, the current's spin polarisation is 11%, in favour of the majority spin.", "The remaining notes are on the crystal's structure and ground state.", "DFT often gives a metal weak moments that the real one lacks, so this one's may not be real."]}, "run_times": {"this_property": ["r²SCAN single point with band energies, 8 runs (7 atoms, 722 k-points, spin-polarised): from 14 s (bands at 80 k-points) to 32 s (bands at 320 k-points) on 16 vCPUs, summing to 3.1 min.", "BoltzTraP2, band interpolation and Boltzmann transport, 4 runs (7 atoms, 15 bands): from 5 s (80 irreducible k-points) to 15 s (1,456 irreducible k-points) on 4 vCPUs (AMD EPYC), summing to 33 s.", "Together these used 51 vCPU-minutes."]}}